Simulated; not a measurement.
{"formula": "U2W3Si4", "space_group": "P2_1/c", "property": "surface energy and work function", "of": {"face": "(0 0 1)", "terminations": ["W, with U at 0.37 Å beneath it as cut", "U, with 2 Si at 0.46 Å beneath it as cut"]}, "method": {"name": "r²SCAN on a slab", "program": "dft", "known_error": "In our r²SCAN tests on four faces of Fe and Ni, work functions were 0.25 to 1.0 eV too low, and Fe's mean surface energy matched measurement; other magnets' are untested."}, "notes": ["The slab was started in the crystal's magnetic order, and no other was tried at the face.", "Its f electrons can settle in other orbitals than the crystal's, which isn't checked directly. In our tests that moved a metal's surface energy by about 0.1 J/m², and made an oxide's far too high.", "The surface stress is rough: in our test on one face of a metal, it went from 0.8 to 1.9 N/m with the mesh and the thickness.", "The moments are sizes, for each element's outermost atoms, however deep those lie. Each is within a sphere whose radius is about 0.4 of its atom's shortest bond, so a change in that bond at the face changes the value by that alone.", "The slab's two sides differ, so its energy and stress are their means, and any pair of numbers is in the order of the terminations.", "The slab is bare and stoichiometric. A learned potential (PET-OMat) chose its cut and starting positions, from which r²SCAN relaxed it, with its middle held. A reconstruction may have been missed, and no other thickness was tried.", "The values leave out spin–orbit coupling.", "The remaining notes are on the crystal's structure and ground state.", "A partly filled 5f shell has several states in r²SCAN, and a calculation can end in one that is up to 0.1 eV per atom above the lowest, with another gap and another ranking of the magnetic orders. In our tests, r²SCAN's volumes for metals with moments on uranium ran from 4% too small to 7% too large.", "DFT can miss strong correlation in the 5f bands of uranium, so the real states at the Fermi level may be quite different.", "r²SCAN can give a metal moments that are too large, or that the real one lacks, and can choose the wrong order."], "caution": "The crystal's structure or ground state is in some doubt; see the notes after the results.", "structure": {"cell": {"a": 6.877, "b": 6.907, "c": 6.733, "beta": 109.44}, "sites": [["U", "4e", 0.3121, 0.1656, 0.4418], ["W", "2a", 0, 0, 0], ["W", "4e", 0.2547, 0.6633, 0.2469], ["Si", "4e", 0.0024, 0.633, 0.869], ["Si", "4e", 0.4094, 0.5434, 0.6291]], "relaxed_in": "r²SCAN", "starting_structure": "a calculated one from the Materials Project", "slab": {"atoms": 36, "thickness_A": 12.7, "surface_cell": {"a": 6.88, "b": 6.91, "gamma": 90.0}}}, "values": {"mean_surface_energy_J_per_m2": 2.12, "work_function_eV": [3.47, 3.26], "mean_tensile_surface_stress_averaged_over_directions_N_per_m": 2.5, "outer_atoms_move_out_from_slab_middle_A": [{"W": -0.41}, {"U": 0.01}], "moment_within_spheres_of_topmost_atoms_μB": [{"U": 2.35}, {"U": 2.45}], "their_moment_within_spheres_in_the_crystal_μB": [{"U": 1.92}, {"U": 1.92}]}, "ground_state": {"method": "r²SCAN", "program": "dft", "energy_above_hull_meV_per_atom": 0, "magnetic_order": "ferromagnetic"}, "notes_on_the_results": {"notes": ["The cut breaks 14.7 W–Si (2.57 to 2.69 Å), 12.6 U–Si (2.86 to 3.01 Å), 12.6 U–W (3.17 to 3.26 Å), 6.3 U–U (3.34 to 3.56 Å), 4.2 Si–Si (2.53 to 2.56 Å) and 4.2 W–W (3.04 to 3.05 Å) bonds per nm², for the two new faces together.", "Another cut of this face gives 2.1 J/m².", "The remaining notes are on the crystal's structure and ground state.", "The ground state's moments on uranium are the spins alone, without the orbital moments that spin–orbit coupling brings. The real moments on uranium, and their order, may be quite different, and in many such metals they vanish."]}, "run_times": {"this_property": ["The learned potential PET-OMat, first guess at the structure, which DFT may not use (18 atoms): 9 s on 4 vCPUs (AMD EPYC).", "The learned potential PET-OMat, screening and relaxations of candidate slabs, 3 runs (at most 96 atoms): from 59 s (1 face) to 3.5 min (15 faces) on 16 vCPUs (AMD EPYC), summing to 5.8 min.", "r²SCAN relaxation in a fixed cell, 4 runs (spin-polarised, cell with vacuum): from 3.5 min (36 atoms, 36 k-points, 6 steps) to 13 min (72 atoms, 18 k-points, 8 steps) on 16 vCPUs (AMD EPYC), summing to 27 min.", "r²SCAN single point, 8 runs (spin-polarised): from 1.9 min (18 atoms, 720 k-points) to 9.0 min (72 atoms, 32 k-points, cell with vacuum) on 16 vCPUs (AMD EPYC), summing to 29 min.", "Together these used 16 vCPU-hours.", "These runs were for 4 cuts of its faces together."]}}